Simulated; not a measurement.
{"formula": "RhIr", "space_group": "C2/m", "property": "plasma frequency and Fermi velocity", "method": {"name": "r²SCAN", "program": "The DFT code and BoltzTraP2 26.3.1", "known_error": "In our tests on 28 metals, its plasma frequencies missed the measured ones by 13% in the median and were mostly too high, most of all in the magnets Fe and FeSn, at 1.7 and 2.6 times the measured."}, "notes": ["BoltzTraP2 interpolated the bands from 16242 irreducible k-points. The sums over the Fermi surface are at 300 K, without spin–orbit coupling. The plasma frequency is Drude's, unscreened. All electrons are taken to have one mean free path λ, which isn't calculated. Correlations that make electrons heavier are left out."], "caution": "The crystal's structure or ground state is in some doubt; see the notes after the results.", "values": {"plasma_frequency_eV": 7.72, "rms_fermi_velocity_1e5_m_per_s": 5.07, "resistivity_times_mean_free_path_1e-16_ohm_m2": 4.52, "lowest_plasma_frequency_eV": 7.28, "highest_plasma_frequency_eV": 8.24, "resistivity_times_mean_free_path_along_best_axis_1e-16_ohm_m2": 3.75, "resistivity_times_mean_free_path_along_worst_axis_1e-16_ohm_m2": 5.33}, "structure": {"cell": {"a": 9.953, "b": 2.715, "c": 4.7, "beta": 118.11}, "sites": [["Rh", "4i", 0.1233, 0, 0.4561], ["Ir", "4i", 0.3733, 0, 0.0392]], "relaxed_in": "r²SCAN", "starting_structure": "a calculated one from the Alexandria database"}, "ground_state": {"method": "r²SCAN", "program": "dft", "energy_above_hull_meV_per_atom": 62, "magnetic_order": "none"}, "notes_on_the_results": {"notes": ["The plasma frequency is 8.24 eV normal to the bc plane, 7.60 along b and 7.28 along c, with a root mean square of 7.72. On their own k-mesh, these sums have 1.24 states per eV and atom at the Fermi level.", "The resistivity times λ is 3.75 × 10⁻¹⁶ Ω m² normal to the bc plane, 4.78 along b and 5.33 along c, with a harmonic mean of 4.52.", "The remaining notes are on the crystal's structure and ground state.", "Another structure of this formula, one from the Materials Project in space group R-3m, lies 60 meV per atom below the crystal."]}, "run_times": {"this_property": ["r²SCAN single point with band energies, 5 runs (4 atoms, 972 k-points): from 17 s to 21 s (both of those: bands at 320 k-points) on 4 vCPUs, summing to 98 s.", "r²SCAN single point with band energies, 18 runs (4 atoms, 972 k-points): from 6 s (bands at 952 k-points) to 15 s (bands at 1,342 k-points) on 16 vCPUs, summing to 3.1 min.", "BoltzTraP2, band interpolation and Boltzmann transport, 3 runs (4 atoms, 9 bands): from 16 s (352 irreducible k-points) to 63 s (2,684 irreducible k-points) on 4 vCPUs (AMD EPYC), summing to 1.8 min.", "BoltzTraP2, band interpolation and Boltzmann transport, 2 runs (4 atoms, 9 bands): 8.1 min (7,676 irreducible k-points) and 16 min (16,242 irreducible k-points) on 32 vCPUs.", "Together these used 14 vCPU-hours."]}}